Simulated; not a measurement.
{"formula": "Sr4RhPd", "space_group": "C2/c", "property": "electric field gradients and quadrupole couplings", "method": {"name": "r²SCAN", "program": "our DFT code", "known_error": "In our tests on 74 crystals, 83 quadrupole couplings of various elements lay typically 10% from the measured ones, and within 25% four times in five, though small ones can be far off."}, "notes": ["The gradients are for atoms at rest. Vzz is the tensor's principal value of largest size. A coupling is the size of eQVzz/h, for the isotope's tabulated quadrupole moment Q (Stone, IAEA, INDC(NDS)-0833, 2021). A site's number counts its element's sites in the structure's order.", "The gradient at Pd is what is left of large parts that cancel. In our repeats of gradients over 0.3 × 10²¹ V/m² that passed our other checks, our DFT code's and VASP's sizes differed by over a quarter at 3 of 36 sites of Pd and 12 of 55 of Pt."], "caution": "Some of these results are doubtful; see the notes after them.", "values": {"sites": {"Sr1": {"Vzz_1e21_V_per_m2": -4.39, "asymmetry": 0.68, "isotope": "87Sr", "quadrupole_coupling_size_MHz": 32.4, "highest_NQR_line_MHz": 5.19}, "Sr2": {"Vzz_1e21_V_per_m2": -4.04, "asymmetry": 0.52, "isotope": "87Sr", "quadrupole_coupling_size_MHz": 29.8, "highest_NQR_line_MHz": 4.85}, "Rh": {"Vzz_1e21_V_per_m2": -6.61, "asymmetry": 0.62}, "Pd": {"Vzz_1e21_V_per_m2": -3.31, "asymmetry": 0.99, "isotope": "105Pd", "quadrupole_coupling_size_MHz": 52.9, "highest_NQR_line_MHz": 14.0}}}, "structure": {"cell": {"a": 8.969, "b": 13.268, "c": 6.922, "beta": 104.82}, "sites": [["Sr", "8f", 0.095, 0.1745, 0.0262], ["Sr", "8f", 0.1971, 0.4332, 0.4474], ["Rh", "4e", 0, 0.0021, 0.25], ["Pd", "4e", 0, 0.629, 0.25]], "relaxed_in": "r²SCAN", "starting_structure": "a calculated one from the Alexandria database"}, "ground_state": {"method": "r²SCAN", "program": "our DFT code", "energy_above_hull_meV_per_atom": 45, "magnetic_order": "none"}, "notes_on_the_results": {"notes": ["By Löwdin's projections, Pd's d orbitals hold 9.49 electrons, and dxy + dx²−y² − (dxz + dyz)/2 − dz² is 0.00, with z along the axis of Vzz. These counts move charge from anions to cations, so they compare only between sites with like neighbours, and to about 0.03 electron. A positive imbalance makes Vzz more positive, but uneven p orbitals, which aren't counted, often outweigh it.", "At Sr1, Sr2 and Rh, a coarser mesh of k-points may change the gradient by up to a quarter, or by 0.04 × 10²¹ V/m² where it is small.", "Where the asymmetry is near 1, Vzz's sign and axis say little.", "The remaining notes are on the crystal's structure and ground state.", "Another structure of this formula, one from OQMD in space group C2/c too but with its atoms arranged differently, lies 32 meV per atom below the crystal."]}, "run_times": {"this_property": ["Our DFT code, r²SCAN single point with electric field gradients, 2 runs (12 atoms): 8 s (252 k-points) and 17 s (480 k-points) on 16 vCPUs (AMD EPYC).", "Our DFT code, r²SCAN single point (12 atoms, 252 k-points): 14 s on 16 vCPUs (AMD EPYC).", "Together these used 10 vCPU-minutes."]}}